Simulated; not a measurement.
{"formula": "Tb4SiBr6", "space_group": "Pbam", "property": "orbital make-up of the electronic states", "method": {"name": "r²SCAN+rVV10, with Löwdin's projections of the states", "program": "our DFT code", "known_error": "In our tests on 61 crystals, our DFT code and VASP agreed within 0.05 eV on a centre and 1 point on a share nine times in ten, but another choice of orbitals often changes a share by 10 to 60% of itself, and typically moves a centre by 0.1 eV, or by 0.3 for an early metal's d and 0.7 for a metal's p."}, "notes": ["Our DFT code projects the states on free atoms' orbitals, made orthogonal by Löwdin's method, and our own script averages over energy, so counts and shares are approximate.", "A shell's centre is the mean energy of the middle 80% of its filled states, over all its element's atoms, and its marks are the means around their 10% and 90% points. Its count includes its share of the bonds, so a formally empty shell has one too.", "Energies are from the Fermi level, and states are counted down to −17 eV. A shell may have gaps between its marks, so its centre is a mean and needn't be a level. Weight in a distant band can pull a mark far out, and the centre too.", "Densities of states are of both spins, and are converged to about 5%, except beside narrow peaks and in dips. Those at the Fermi level are averaged over about 0.1 eV, so beside a steep edge they take in its tail.", "The rest of the states lies in shells that aren't named, such as most elements' outer s, or in no orbital, as between the atoms. Most metals' empty p shells aren't projected on, so their neighbours' counts and shares take in part of that weight.", "The d shell of Tb is wide enough to take in part of the neighbours' states, so its weight in the filled states and at the Fermi level can be too high.", "These states are calculated without spin–orbit coupling, which would split Br 4p.", "The remaining notes are on the crystal's structure and ground state.", "Tb is calculated as trivalent, with its 4f electrons held in the core, so their moment and levels are left out. Its PAW file is pslibrary's, regenerated with an added f projector that was set by agreement with VASP."], "structure": {"cell": {"a": 13.089, "b": 13.91, "c": 4.022}, "sites": [["Tb", "4g", 0.119, 0.1599, 0], ["Tb", "4h", 0.1197, 0.9211, 0.5], ["Si", "2a", 0, 0, 0], ["Br", "4g", 0.2415, 0.3377, 0], ["Br", "4h", 0, 0.2585, 0.5], ["Br", "4h", 0.2419, 0.5891, 0.5]], "relaxed_in": "r²SCAN+rVV10", "starting_structure": "a measured one from the Crystallography Open Database"}, "values": {"filled_shells": {"Tb 5d": {"electrons_per_atom": 1.9, "centre_eV": -3.35, "lower_mark_eV": -6.5, "upper_mark_eV": -0.2}, "Si 3p": {"electrons_per_atom": 3.1, "centre_eV": -2.16, "lower_mark_eV": -3.3, "upper_mark_eV": -1.7}, "Br 4p": {"electrons_per_atom": 5.3, "centre_eV": -5.15, "lower_mark_eV": -6.0, "upper_mark_eV": -4.3}}, "states_at_the_fermi_level_per_eV_per_atom": 0.29, "mean_states_per_eV_per_atom_in_ranges_from_the_fermi_level": {"−1.5 to 0 eV": 0.14, "−0.3 to 0 eV": 0.35, "0 to 0.3 eV": 0.29, "0 to 1.5 eV": 0.28}, "shares_at_the_fermi_level_percent": {"Tb 5d": 87, "Br 4p": 7, "Si 3p": 2, "the rest": 4}, "states_at_the_fermi_level_per_eV_per_atom_of_its_element": {"Tb 5d": 0.7, "Si 3p": 0.054, "Br 4p": 0.038}}, "ground_state": {"method": "r²SCAN+rVV10", "program": "our DFT code", "energy_above_hull_meV_per_atom": 0, "magnetic_order_without_4f_moments": "none"}, "notes_on_the_results": {"notes": ["Within 1.5 eV of the Fermi level the density of states, per eV and atom and averaged over about 0.1 eV, is highest (0.47) at +1.10 eV. It stays above half of that from +0.93 to +1.33 eV. Unaveraged, it is under 0.002, as in a gap or a very light band, from about −1.09 to −0.54 eV."]}, "run_times": {"this_property": ["Our DFT code, r²SCAN+rVV10 single point with density of states (22 atoms, 81 k-points, 400-point k-mesh for the density of states): 82 s on 16 vCPUs (AMD EPYC)."]}}